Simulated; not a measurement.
{"formula": "Zn2MoO4(SeO3)", "space_group": "P2_1", "property": "phonon spectrum", "method": {"name": "harmonic phonons by finite displacements in r²SCAN", "program": "The DFT code for the forces and phonopy 4.13 for the interpolation, with our own scripts for the force constants and sums", "known_error": "In our tests of r²SCAN on insulators without moments, the highest optical frequency at Γ, without any longitudinal shift, was typically 1.3% from the measured one (91 crystals) and the entropy at 298 K 1.2% (62), with nine in ten within about 6 and 4%, but one soft polar mode was 30% too low."}, "notes": ["The force constants are from frozen waves at 12 distinct wavevectors, on a superlattice that is at least 14 Å across.", "The LO–TO splitting is from Born charges and ε∞ found by perturbation theory with r²SCAN.", "The optical frequencies at Γ are without the shift of the longitudinal modes.", "The sums over the modes are given whether or not the crystal survives to each temperature, and leave out anharmonicity and thermal expansion.", "An instability between the calculated wavevectors could be missed, as could a weak one to a uniform strain.", "The Debye temperature is that of a Debye spectrum with the same mean frequency, and can lie far from the usual one, which rests on the sound waves.", "The dispersion's lines are in the reciprocal axes of the conventional cell, and run from Γ up to the wave that doubles the primitive cell. A point with * is interpolated, which is least sure for the lowest branches, and can make a real mode imaginary. At ζ = 0 the longitudinal modes have their shift for that direction.", "Wavevectors q are in the reciprocal axes of the conventional cell.", "The remaining notes are on the crystal's structure and ground state.", "In a wide-gap oxide of Ti, V, Nb, Ta, Mo or W, the gap in r²SCAN is typically 0 to 15% below the measured edge of absorption, by our tests."], "structure": {"cell": {"a": 5.146, "b": 8.321, "c": 7.228, "beta": 98.66}, "sites": [["Zn", "2a", 0.0345, 0, 0.2726], ["Zn", "2a", 0.4394, 0.1767, 0.9853], ["Mo", "2a", 0.4272, 0.665, 0.4836], ["Se", "2a", 0.0391, 0.8783, 0.8854], ["O", "2a", 0.1664, 0.3426, 0.9512], ["O", "2a", 0.2043, 0.6993, 0.8799], ["O", "2a", 0.2206, 0.514, 0.5517], ["O", "2a", 0.2522, 0.846, 0.4498], ["O", "2a", 0.2594, 0.9773, 0.0489], ["O", "2a", 0.2946, 0.1869, 0.338], ["O", "2a", 0.478, 0.109, 0.7327]], "relaxed_in": "r²SCAN", "starting_structure": "a measured one from the Crystallography Open Database"}, "values": {"has_imaginary_modes": false, "highest_frequency_cm-1": 962, "optical_frequencies_at_gamma_cm-1": [64, 68, 74, 78, 86, 95, 99, 105, 110, 119, 121, 127, 131, 140, 146, 153, 160, 164, 168, 173, 179, 190, 202, 202, 212, 215, 249, 264, 275, 280, 286, 310, 311, 314, 321, 328, 330, 345, 353, 366, 372, 395, 404, 413, 428, 478, 494, 537, 545, 684, 697, 702, 736, 778, 795, 810, 821, 830, 870, 879, 920, 944, 947], "highest_longitudinal_frequency_at_gamma_cm-1": 962, "frequencies_at_zone_boundary_cm-1": {"q = (0, 0, 1/2)": [34, 44, 48, 53, 64, 65, 78, 82, 90, 92, 100, 108, 119, 123, 127, 127, 138, 151, 154, 159, 163, 168, 172, 184, 197, 198, 214, 215, 226, 249, 274, 278, 279, 292, 296, 315, 317, 324, 325, 336, 346, 359, 365, 388, 390, 400, 415, 424, 479, 497, 537, 576, 684, 695, 703, 724, 798, 800, 818, 822, 823, 894, 897, 922, 948, 962], "q = (0, 1/2, 1/2)": [45, 45, 50, 50, 58, 58, 84, 84, 90, 90, 103, 103, 117, 117, 131, 131, 146, 146, 160, 160, 167, 167, 179, 179, 199, 199, 217, 217, 231, 231, 270, 270, 283, 283, 308, 308, 314, 314, 332, 332, 355, 355, 371, 371, 404, 404, 419, 419, 488, 488, 552, 552, 690, 690, 712, 712, 794, 794, 821, 821, 871, 871, 913, 913, 950, 950], "q = (1/2, 0, 1/2)": [45, 51, 57, 63, 64, 74, 78, 97, 104, 107, 108, 115, 116, 120, 127, 132, 141, 143, 151, 163, 164, 171, 177, 183, 192, 199, 212, 213, 225, 235, 268, 270, 282, 291, 293, 315, 319, 321, 337, 338, 342, 361, 375, 376, 393, 398, 412, 416, 483, 496, 533, 540, 698, 701, 717, 720, 792, 798, 816, 840, 851, 864, 900, 910, 939, 957], "q = (0, 1/2, 0)": [46, 46, 47, 47, 56, 56, 82, 82, 99, 99, 110, 110, 120, 120, 132, 132, 144, 144, 156, 156, 166, 166, 182, 182, 197, 197, 211, 211, 234, 234, 268, 268, 293, 293, 304, 304, 313, 313, 327, 327, 354, 354, 367, 367, 409, 409, 428, 428, 487, 487, 542, 542, 693, 693, 725, 725, 786, 786, 822, 822, 871, 871, 913, 913, 946, 946], "q = (1/2, 1/2, 1/2)": [51, 51, 58, 58, 77, 77, 84, 84, 102, 102, 112, 112, 124, 124, 133, 133, 152, 152, 154, 154, 161, 161, 172, 172, 193, 193, 210, 210, 237, 237, 269, 269, 287, 287, 308, 308, 316, 316, 336, 336, 349, 349, 374, 374, 402, 402, 418, 418, 488, 488, 537, 537, 696, 696, 721, 721, 794, 794, 826, 826, 857, 857, 903, 903, 951, 951], "q = (1/2, 0, 0)": [51, 55, 61, 65, 77, 86, 87, 89, 96, 103, 107, 112, 115, 127, 130, 131, 139, 153, 154, 155, 160, 167, 170, 173, 179, 198, 204, 218, 236, 240, 259, 272, 273, 292, 298, 310, 314, 328, 328, 338, 342, 354, 370, 388, 389, 406, 408, 413, 481, 495, 535, 547, 698, 700, 728, 748, 785, 796, 827, 837, 842, 864, 899, 907, 938, 959], "q = (1/2, 1/2, 0)": [53, 53, 66, 66, 78, 78, 92, 92, 103, 103, 112, 112, 120, 120, 134, 134, 147, 147, 155, 155, 163, 163, 171, 171, 193, 193, 205, 205, 232, 232, 266, 266, 286, 286, 306, 306, 320, 320, 329, 329, 349, 349, 374, 374, 404, 404, 415, 415, 486, 486, 542, 542, 696, 696, 742, 742, 792, 792, 825, 825, 850, 850, 905, 905, 951, 951]}, "dispersion_cm-1": {"(ζ, 0, 0)": {"ζ = 0": [0, 0, 0, 64, 68, 74, 79, 86, 95, 99, 105, 111, 119, 122, 127, 139, 140, 146, 157, 160, 164, 168, 179, 184, 190, 201, 202, 215, 218, 249, 268, 275, 280, 288, 310, 311, 315, 321, 328, 331, 345, 353, 366, 372, 395, 404, 414, 429, 486, 494, 537, 550, 684, 702, 729, 750, 795, 796, 810, 821, 851, 879, 900, 920, 947, 948], "ζ = 1/4": [34, 38, 59, 62, 68, 78, 87, 91, 98, 100, 106, 111, 117, 121, 133, 136, 138, 140, 156, 158, 161, 166, 174, 178, 190, 198, 202, 217, 228, 244, 265, 273, 280, 292, 296, 310, 320, 324, 328, 333, 345, 353, 368, 380, 393, 405, 412, 421, 482, 494, 536, 549, 689, 703, 730, 746, 786, 801, 817, 829, 846, 870, 904, 912, 940, 956], "ζ = 1/2": [51, 55, 61, 65, 77, 86, 87, 89, 96, 103, 107, 112, 115, 127, 130, 131, 139, 153, 154, 155, 160, 167, 170, 173, 179, 198, 204, 218, 236, 240, 259, 272, 273, 292, 298, 310, 314, 328, 328, 338, 342, 354, 370, 388, 389, 406, 408, 413, 481, 495, 535, 547, 698, 700, 728, 748, 785, 796, 827, 837, 842, 864, 899, 907, 938, 959]}, "(0, ζ, 0)": {"ζ = 0": [0, 0, 0, 64, 69, 74, 78, 86, 96, 99, 107, 110, 119, 121, 129, 131, 146, 146, 153, 163, 165, 168, 173, 187, 190, 201, 202, 212, 229, 249, 264, 275, 280, 286, 310, 312, 314, 321, 328, 330, 345, 357, 368, 372, 401, 413, 426, 428, 478, 494, 538, 545, 690, 697, 713, 736, 778, 796, 810, 830, 870, 873, 905, 920, 944, 948], "ζ = 1/4*": [24, 25, 32, 63, 64, 70, 78, 79, 96, 106, 108, 112, 117, 124, 129, 130, 139, 147, 157, 162, 165, 165, 175, 187, 193, 201, 205, 212, 229, 244, 265, 272, 285, 290, 308, 309, 313, 317, 328, 328, 349, 357, 367, 370, 403, 413, 427, 427, 481, 492, 540, 544, 691, 695, 717, 733, 781, 792, 814, 828, 870, 872, 908, 918, 944, 947], "ζ = 1/2": [46, 46, 47, 47, 56, 56, 82, 82, 99, 99, 110, 110, 120, 120, 132, 132, 144, 144, 156, 156, 166, 166, 182, 182, 197, 197, 211, 211, 234, 234, 268, 268, 293, 293, 304, 304, 313, 313, 327, 327, 354, 354, 367, 367, 409, 409, 428, 428, 487, 487, 542, 542, 693, 693, 725, 725, 786, 786, 822, 822, 871, 871, 913, 913, 946, 946]}, "(0, 0, ζ)": {"ζ = 0": [0, 0, 0, 64, 68, 74, 80, 86, 95, 99, 105, 111, 120, 127, 127, 132, 140, 147, 153, 160, 165, 168, 179, 185, 190, 201, 203, 214, 215, 259, 265, 275, 280, 286, 311, 313, 321, 321, 328, 331, 353, 353, 366, 372, 395, 404, 413, 430, 479, 494, 537, 575, 684, 697, 702, 739, 795, 801, 810, 821, 831, 879, 907, 923, 947, 962], "ζ = 1/4*": [21, 27, 41, 55, 66, 74, 78, 80, 91, 101, 103, 109, 117, 123, 126, 133, 142, 150, 153, 158, 160, 169, 179, 184, 194, 199, 207, 216, 220, 255, 269, 276, 281, 287, 303, 312, 320, 325, 326, 335, 347, 358, 366, 378, 395, 402, 414, 427, 479, 496, 537, 576, 684, 696, 703, 731, 797, 800, 813, 821, 829, 885, 904, 922, 948, 962], "ζ = 1/2": [34, 44, 48, 53, 64, 65, 78, 82, 90, 92, 100, 108, 119, 123, 127, 127, 138, 151, 154, 159, 163, 168, 172, 184, 197, 198, 214, 215, 226, 249, 274, 278, 279, 292, 296, 315, 317, 324, 325, 336, 346, 359, 365, 388, 390, 400, 415, 424, 479, 497, 537, 576, 684, 695, 703, 724, 798, 800, 818, 822, 823, 894, 897, 922, 948, 962]}}, "density_of_states": {"bin_width_cm-1": 50, "percent_of_modes": [2, 12, 13, 12, 6, 7, 10, 6, 5, 3, 3, 1, 0, 3, 3, 3, 4, 3, 4, 1]}, "mean_frequency_cm-1": 359, "mean_frequency_by_element_cm-1": {"Zn": 173, "Mo": 294, "Se": 253, "O": 436}, "debye_temperature_of_the_mean_frequency_K": 688, "widest_gap_cm-1": 108, "branch_groups": [{"branches": 48, "range_cm-1": [0, 432], "kinetic_energy_percent": {"O": 55, "Zn": 25, "Se": 10, "Mo": 10}}, {"branches": 2, "range_cm-1": [478, 497], "kinetic_energy_percent": {"O": 93}}, {"branches": 2, "range_cm-1": [533, 576], "kinetic_energy_percent": {"O": 82, "Se": 14}}, {"branches": 4, "range_cm-1": [684, 752], "kinetic_energy_percent": {"O": 85, "Se": 14}}, {"branches": 8, "range_cm-1": [778, 930], "kinetic_energy_percent": {"O": 85, "Mo": 13}}, {"branches": 2, "range_cm-1": [938, 962], "kinetic_energy_percent": {"O": 96}}], "zero_point_energy_meV_per_atom": 66.7, "vibrational_free_energy_meV_per_atom": {"50 K": 66, "100 K": 64, "200 K": 52, "298 K": 31, "600 K": -66, "1000 K": -249}, "vibrational_entropy_J_per_K_mol_atoms": {"50 K": 2.5, "100 K": 7.3, "200 K": 16.1, "298 K": 23.0, "600 K": 37.8, "1000 K": 49.8}, "isochoric_heat_capacity_J_per_K_mol_atoms": {"50 K": 4.5, "100 K": 9.7, "200 K": 15.7, "298 K": 18.9, "600 K": 22.9, "1000 K": 24.1}, "isochoric_specific_heat_at_298_K_J_per_g_K": 0.499, "mean_on_site_force_constant_N_per_m": {"Zn": 152, "Mo": 965, "Se": 517, "O": 252}, "rms_displacement_along_one_axis_at_298_K_Å": {"Zn": 0.107, "Mo": 0.102, "Se": 0.097, "O": 0.131}, "rms_displacement_along_one_axis_at_0_K_Å": {"Zn": 0.046, "Mo": 0.039, "Se": 0.04, "O": 0.066}, "rms_displacement_by_axis_at_298_K_Å": {"Zn": {"a": 0.097, "b": 0.111, "c": 0.111}, "Mo": {"a": 0.095, "b": 0.115, "c": 0.098}, "Se": {"a": 0.097, "b": 0.097, "c": 0.097}, "O": {"a": 0.127, "b": 0.133, "c": 0.132}}}, "ground_state": {"method": "r²SCAN", "program": "dft", "energy_above_hull_meV_per_atom": 0, "magnetic_order": "none"}, "notes_on_the_results": {"notes": ["The zone's boundary is listed only where a wave doubles the cell. The softest mode there has 34% of its kinetic energy on O, 32% on Mo and 30% on Zn. O moves furthest."]}, "run_times": {"this_property": ["r²SCAN single point, 69 runs (22 atoms, 32 k-points): 23 to 33 s each on 4 vCPUs (AMD EPYC), summing to 34 min.", "r²SCAN single point, 234 runs (44 atoms, 16 k-points): 16 to 54 s each on 16 vCPUs (AMD EPYC), summing to 92 min.", "r²SCAN single point, 132 runs (88 atoms): from 17 s to 39 s (both of those: 8 k-points) on 16 vCPUs, summing to 52 min.", "r²SCAN DFPT permittivity and Born charges with their ground state (22 atoms, 36 k-points, further k-points of its own for the field's response): 12 s on 16 vCPUs (AMD EPYC).", "phonopy, phonon spectrum and thermal properties from given force constants (22 atoms): 16 s on 4 vCPUs (Intel Xeon).", "phonopy, phonon density of states from given force constants (22 atoms): 3 s on 4 vCPUs (AMD EPYC).", "phonopy, phonon dispersion from given force constants (22 atoms): 2 s on 4 vCPUs (AMD EPYC).", "Together these used 41 vCPU-hours."]}}